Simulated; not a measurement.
{"formula": "LiAg2CuCl6", "space_group": "P1", "property": "a calculation that gave no result", "of": {"calculation": "a fit to the energies of spin orders", "settings": {"transition": "Néel"}}, "method": {"name": "a fit to the energies of spin orders, for the crystal as relaxed in r²SCAN+U (U = 3 eV on Cu)", "program": "The DFT code for the ground state"}, "notes": ["The remaining notes are on the crystal's structure and ground state.", "r²SCAN+U can choose the wrong magnetic order, or give one to a crystal that really has none.", "Where Cu is beyond divalent, the gap and the moments can be false: r²SCAN with a U gave both to LaCuO₃, whose films are paramagnetic metals (Wang et al., arXiv:2504.07369, 2025)."], "caution": "The crystal's structure or ground state is in some doubt; see the notes after the results.", "structure": {"cell": {"a": 6.372, "b": 6.415, "c": 6.777, "alpha": 69.08, "beta": 63.21, "gamma": 64.81}, "sites": [["Li", "1a", 0, 0, 0], ["Ag", "1a", 0.2604, 0.2787, 0.1409], ["Ag", "1a", 0.775, 0.797, 0.6031], ["Cu", "1a", 0.45, 0.4705, 0.5638], ["Cl", "1a", 0.0957, 0.3727, 0.805], ["Cl", "1a", 0.1628, 0.8762, 0.3233], ["Cl", "1a", 0.3775, 0.6899, 0.8137], ["Cl", "1a", 0.5512, 0.2452, 0.3217], ["Cl", "1a", 0.6969, 0.0441, 0.8513], ["Cl", "1a", 0.8129, 0.5638, 0.3525]], "relaxed_in": "r²SCAN+U (U = 3 eV on Cu)", "starting_structure": "a calculated one from the Alexandria database"}, "ground_state": {"method": "r²SCAN+U", "program": "dft", "energy_above_hull_meV_per_atom": 42, "magnetic_order": "antiferromagnetic"}, "notes_on_the_results": {"notes": ["The calculation in r²SCAN+U (U = 3 eV on Cu) gave no ordering temperature. The couplings were to be fitted to the energies of collinear orders. 15 runs were made, in cells of up to 20 atoms, of which 5 are left out, for moments that changed their sizes or directions. The k-meshes have 48 to 100 points. That leaves too few to fix the couplings, so there are no values. Spins that turn over or change size with their order don't follow a Heisenberg model.", "The remaining notes are on the crystal's structure and ground state.", "The crystal has moments on Ag, which has no U, and in our tests on such compounds so narrow a gap in r²SCAN+U was typically a seventh of HSE06's."]}, "run_times": {"this_calculation": ["r²SCAN+U single point, 15 runs (spin-polarised): from 21 s (10 atoms, 100 k-points) to 1.7 min (20 atoms, 48 k-points) on 16 vCPUs (Intel Xeon), summing to 12 min."]}}